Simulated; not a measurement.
{"formula": "CaAl4", "space_group": "I4/mmm", "property": "Bader charges", "method": {"name": "r²SCAN, with Bader's analysis of the density", "program": "our DFT code", "known_error": "In our tests on over 100 crystals, our DFT code's and VASP's mean charges of an element differed by 0.01 e in the median, and by about 0.3 e at most, in perchlorates, where our DFT code's match a calculation with all the electrons."}, "notes": ["A Bader charge is not an oxidation state: in a salt it's usually smaller, and in an alloy it also counts how the atoms share the space.", "Our own script averages the atoms' charges, and gives any maximum of the density on a bond between two like atoms of a non-metal or metalloid to those atoms.", "Electrons between the atoms, as in an electride, count as an atom's unless the density has a maximum there."], "caution": "Some of these results are doubtful; see the notes after them.", "values": {"mean_charges_e": {"Ca": 1.38, "Al": null}, "mean_basin_volumes_Å3": {"Ca": 15.2, "Al": 21.5}, "electrons_outside_the_atoms_per_formula_unit": null}, "structure": {"cell": {"a": 4.342, "c": 11.162}, "sites": [["Ca", "2a", 0, 0, 0], ["Al", "4d", 0, 0.5, 0.25], ["Al", "4e", 0, 0, 0.386]], "relaxed_in": "r²SCAN", "starting_structure": "a calculated one from the Materials Project"}, "ground_state": {"method": "r²SCAN", "program": "our DFT code", "energy_above_hull_meV_per_atom": 1, "magnetic_order": "none"}, "notes_on_the_results": {"notes": ["The density has maxima away from the nuclei, whose 0.58 electrons per formula unit belong to no atom.", "Some are so faint that a small change of the density could remove them. Al has −0.20 e with them and about −0.34 without, so its charge is not settled.", "The basins leave out 4% of the cell, where the density is under 0.001 electrons per bohr³ or belongs to no atom."]}, "run_times": {"this_property": ["Our DFT code, r²SCAN single point with Bader charges (5 atoms, 864 k-points): 12 s on 4 vCPUs (Intel Xeon)."]}}